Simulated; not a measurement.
{"formula": "BaPd3Sn2", "space_group": "P6mm", "property": "surface energy and work function", "of": {"face": "(0 0 0 1)", "terminations": ["half a plane of Sn, with Ba at 0.86 Å beneath it as cut", "half a plane of Sn, with 3 Pd at 2.05 Å beneath it as cut"]}, "method": {"name": "r²SCAN on a slab", "program": "dft", "known_error": "In our r²SCAN tests, work functions were 0.2 eV too low on average and up to 0.7 (37 faces of 16 crystals), and five elements' mean surface energies within 21% of measurement; compounds' are untested."}, "notes": ["The surface stress is rough: in our test on one face of a metal, it went from 0.8 to 1.9 N/m with the mesh and the thickness.", "The cut leaves half of one plane on each side, and a face that ends in a whole plane can have very different values.", "The cut breaks 18.6 Pd–Sn (2.70 to 2.78 Å), 9.3 Ba–Sn (3.63 Å) and 3.1 Ba–Ba (4.20 Å) bonds per nm², for the two new faces together.", "The slab's two sides differ, so its energy and stress are their means, and any pair of numbers is in the order of the terminations.", "The slab is bare and stoichiometric. A learned potential (PET-OMat) chose its cut and starting positions, from which r²SCAN relaxed it, with its middle held. A reconstruction may have been missed, and no other thickness was tried.", "The values leave out spin–orbit coupling."], "values": {"mean_surface_energy_J_per_m2": 0.85, "work_function_eV": [3.21, 4.49], "mean_tensile_surface_stress_averaged_over_directions_N_per_m": 0.9, "outer_atoms_move_out_from_slab_middle_A": [{"Sn": -0.17}, {"Sn": -0.13}]}, "structure": {"cell": {"a": 6.104, "c": 4.199}, "sites": [["Ba", "1a", 0, 0, 0], ["Pd", "3c", 0.5, 0, 0.3061], ["Sn", "2b", "1/3", "2/3", 0.7945]], "relaxed_in": "r²SCAN", "starting_structure": "a calculated one, made by putting other elements into a structure from the Materials Project or the Crystallography Open Database and relaxing it with the learned potential PET-OMat", "slab": {"atoms": 48, "thickness_A": 16.8, "surface_cell": {"a": 6.1, "b": 10.57, "gamma": 90.0}}}, "ground_state": {"method": "r²SCAN", "program": "dft", "energy_above_hull_meV_per_atom": 42, "magnetic_order": "none"}, "notes_on_the_results": {"notes": ["Another cut of this face gives 0.85 J/m², as the mean of its two sides."]}, "run_times": {"this_property": ["The learned potential PET-OMat, first guess at the structure, which DFT may not use (6 atoms): 9 s on 4 vCPUs (Intel Xeon).", "The learned potential PET-OMat, screening and relaxations of candidate slabs, 3 runs (at most 112 atoms): from 48 s (1 face) to 3.4 min (11 faces) on 16 vCPUs (Intel Xeon), summing to 5.1 min.", "r²SCAN relaxation in a fixed cell, 5 runs (cell with vacuum): from 15 s (24 atoms, 36 k-points, 4 steps) to 2.5 min (48 atoms, 24 k-points, 5 steps) on 16 vCPUs, summing to 5.2 min.", "r²SCAN single point, 7 runs: from 20 s (12 atoms, 864 k-points) to 86 s (48 atoms, 54 k-points, cell with vacuum) on 16 vCPUs, summing to 5.3 min.", "r²SCAN single point, 2 runs (6 atoms): 25 s (1,296 k-points) and 1.9 min (1,728 k-points) on 4 vCPUs (Intel Xeon).", "Together these used 4.3 vCPU-hours.", "These runs were for 5 cuts of its faces together."]}}